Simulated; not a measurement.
{"formula": "Pt7Cu", "space_group": "Fm-3m", "property": "dilute substitutional solute", "of": {"solute": "W"}, "method": {"name": "r²SCAN supercell, relaxed in a fixed cell and corrected for its strain", "program": "dft", "known_error": "In pure non-magnetic metals, plain r²SCAN missed 22 measured heats of solution by 0.13 eV on average and up to 0.5, 32 changes of volume by 0.6 Å³ and up to 3.8, with transition metals' the worst, and 18 bindings with a vacancy by 0.07 eV and up to 0.2, and all three heats at saturation were 0.3 to 0.7 eV too high; no compound was checked."}, "notes": ["One atom of W took the place of one of Pt or Cu in a supercell of 48 atoms that repeats every 9.6 Å, and the atoms were relaxed in the fixed cell. Each of three unlike sites was calculated.", "An element's sites are numbered in the order in which the structure lists them.", "The values leave out spin–orbit coupling."], "values": {"replaces": "Pt", "site": ["Pt", "4a", 0, 0, 0], "heat_of_solution_from_its_element_eV": -1.81, "chemical_potential_of_the_replaced_atom_for_that_heat_from_its_element_eV": -0.02, "heat_of_solution_at_saturation_eV": -0.13, "change_of_volume_Å3_per_solute_atom": -0.1}, "structure": {"cell": {"a": 7.806}, "sites": [["Pt", "4a", 0, 0, 0], ["Pt", "24d", 0, 0.25, 0.25], ["Cu", "4b", 0.5, 0.5, 0.5]], "relaxed_in": "r²SCAN", "starting_structure": "a measured one from the Crystallography Open Database"}, "ground_state": {"method": "r²SCAN", "program": "dft", "energy_above_hull_meV_per_atom": 0, "magnetic_order": "none"}, "notes_on_the_results": {"notes": ["Its heat of solution on Pt1 is −1.81 eV, counted from bcc W (space group Im-3m), so dissolving it gives off heat. That is for the growth of the host that favours the solute most, with a chemical potential, counted from the element at 0 K, of −0.02 eV for Pt, in equilibrium with solid Pt₃Cu from Alexandria. The heat would be −1.35 eV on Cu and −1.02 eV on Pt2, in the growth that favours each. So those differences needn't be site preferences. The W prefers the site of Pt1 to that of Cu by 0.62 eV where the host is grown poorest in Pt, and the site of Pt1 to that of Cu by 0.44 eV where it is poorest in Cu. At saturation the heat on Pt1 is −0.13 eV, with chemical potentials, counted from the elements at 0 K, of −1.68 eV for W and −0.02 eV for Pt, in equilibrium with solid Pt₃Cu from Alexandria and solid WPt₈ from OQMD. That heat depends on how stable solid Pt₃Cu and solid WPt₈ really are, for which only a predicted structure was used. With little or no cost even then, it may dissolve far beyond the dilute limit, or form a compound that isn't listed.", "With the W on Pt1, relaxing moves the nearest atoms: 12 Pt by 0.04 Å inwards. The W stays on the site, and as nearest neighbours has 12 Pt at 2.72 Å. By the cell's stress and the host's bulk modulus, each atom of W would hardly change the crystal's volume, by −0.1 Å³. The W has next to no moment.", "On Cu the W would change the volume by +3.7 Å³, and has 12 Pt at 2.74 Å. On Pt2 it would change the volume by +0.5 Å³, and has 10 Pt at 2.70 to 2.73 Å and 2 Cu at 2.78 Å.", "No site between the atoms was calculated. Each cell was relaxed again after the W had been pushed 0.3 Å off its place, so that no symmetry could hold it. That gained no more than 0.02 eV. A lower form may still have been missed. Zero-point motion and the entropy of vibrations are left out."]}, "run_times": {"this_property": ["Choice of a supercell: 3 s on 16 vCPUs (AMD EPYC).", "r²SCAN single point (8 atoms, 1,296 k-points): 54 s on 4 vCPUs (AMD EPYC).", "r²SCAN single point, 2 runs (8 atoms, 1,296 k-points): 42 s each on 4 vCPUs (AMD EPYC).", "r²SCAN single point, 6 runs (48 atoms): from 37 s (3×3×3 k-mesh, spin-polarised) to 2.4 min (6×6×6 k-mesh) on 16 vCPUs (AMD EPYC), summing to 8.6 min.", "r²SCAN relaxation in a fixed cell, 9 runs (48 atoms, 3×3×3 k-mesh): from 28 s (4 steps) to 85 s (5 steps) on 16 vCPUs (AMD EPYC), summing to 7.3 min.", "Together these used 4.4 vCPU-hours.", "Its runs, timed or not, include those on the perfect crystal, but not any shared ones behind its elements' energies and its competing phases."]}}